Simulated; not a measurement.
{"formula": "CoRuZnGa", "space_group": "I-4m2", "property": "altermagnetism and spin splitting", "method": {"name": "r²SCAN", "program": "dft", "known_error": "Its classing of a given order agreed with a second analysis for all 137 antiferromagnets in our tests, so it is as sure as the calculated order and structure."}, "notes": ["The remaining notes are on the crystal's structure and ground state.", "r²SCAN puts the magnetic metals Cr, Fe and Co too low in energy beside many of their compounds, so one that has been made can seem unstable, most of all where that element is among its competing phases.", "r²SCAN can give a metal moments that are too large, or that the real one lacks, and can choose the wrong order."], "structure": {"cell": {"a": 3.979, "c": 6.559}, "sites": [["Co", "2a", 0, 0, 0], ["Ru", "2b", 0, 0, 0.5], ["Zn", "2c", 0, 0.5, 0.25], ["Ga", "2d", 0, 0.5, 0.75]], "relaxed_in": "r²SCAN", "starting_structure": "a calculated one from the Alexandria database"}, "values": {"is_altermagnet": false, "largest_spin_moment_within_a_sphere_μB": 1.68}, "ground_state": {"method": "r²SCAN", "program": "dft", "energy_above_hull_meV_per_atom": 111, "magnetic_order": "antiferromagnetic"}, "notes_on_the_results": {"notes": ["In the calculated order, spins are parallel out to 3.98 Å, and opposed in all of the Co–Co pairs at 4.32 Å and in none at 5.63 Å. The real crystal's pattern can be another.", "It isn't an altermagnet, since a translation takes one spin's atoms to the other's, which makes the two spins' bands the same at every k-point. None of the orders that were searched is one.", "The remaining notes are on the crystal's structure and ground state.", "The crystal's relaxation began in space group F-43m with 4 atoms in the primitive cell, and didn't keep that symmetry."]}}